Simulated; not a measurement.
{"formula": "Gd5Mg3", "space_group": "P4/mmm", "property": "Mössbauer parameters", "of": {"nucleus": "155Gd"}, "method": {"name": "r²SCAN", "program": "dft", "known_error": "In our tests its isomer shifts missed 17 measured ones by 0.02 mm/s on average, of a range of 0.7."}, "notes": ["The parameters are for atoms at rest. Velocities are for the γ ray of 86.5 keV. The coupling is eQVzz, for the ground level's tabulated quadrupole moment Q of +1270 mb (Stone, IAEA, INDC(NDS)-0833, 2021). A site's number counts its element's sites in the structure's order.", "The isomer shift is against a source in SmPd₃, from the density at the nucleus by a straight line that is fitted to the measured shifts of 17 sites. Thirteen of those sites are in closely related silicides, and none is in an oxide. In our tests on three metals, Vzz was 0.4 to 1.6 times the measured one.", "Spin–orbit coupling is left out, which can move the gradients at and beside Gd. In our tests it moved some heavy elements' by next to nothing, and Bi's in Bi₂Se₃ by over half.", "The gradients are those of the magnetic state, whose order, uneven filling of the orbitals or slight distortion can give a site a gradient or an asymmetry that the structure's symmetry forbids.", "The remaining notes are on the crystal's structure and ground state.", "r²SCAN can choose the wrong magnetic order in a metal."], "caution": "The crystal's structure or ground state is in some doubt; see the notes after the results.", "values": {"sites": {"Gd1": {"isomer_shift_mm_per_s": 0.26, "quadrupole_coupling_mm_per_s": 0.06, "Vzz_1e21_V_per_m2": 0.133, "asymmetry": 0, "Vzz_axis": "along c"}, "Gd2": {"isomer_shift_mm_per_s": 0.17, "quadrupole_coupling_mm_per_s": 0.59, "Vzz_1e21_V_per_m2": 1.34, "asymmetry": 0, "Vzz_axis": "along c"}, "Gd3": {"isomer_shift_mm_per_s": 0.17, "quadrupole_coupling_mm_per_s": 0.83, "Vzz_1e21_V_per_m2": 1.88, "asymmetry": 0, "Vzz_axis": "along c"}}, "mean_isomer_shift_mm_per_s": 0.19}, "structure": {"cell": {"a": 3.847, "c": 16.167}, "sites": [["Gd", "1a", 0, 0, 0], ["Gd", "2g", 0, 0, 0.238], ["Gd", "2h", 0.5, 0.5, 0.381], ["Mg", "1b", 0, 0, 0.5], ["Mg", "2h", 0.5, 0.5, 0.1185]], "relaxed_in": "r²SCAN", "starting_structure": "a guess, made by putting other elements into another crystal's structure, and relaxing or resizing it with learned potentials"}, "ground_state": {"method": "r²SCAN", "program": "dft", "energy_above_hull_meV_per_atom": 5, "magnetic_order": "ferromagnetic", "kind_of_order_is_decided_in_this_method": false}, "notes_on_the_results": {"notes": ["No hyperfine field is given, since in our tests at Eu and Gd its contact part was 3 to 8 times the whole measured field.", "The remaining notes are on the crystal's structure and ground state.", "The magnetic order is undecided, since the lowest states are too close to rank with confidence."]}, "run_times": {"this_property": ["r²SCAN single point with electric field gradients, 2 runs (8 atoms, spin-polarised): 37 s (864 k-points) and 42 s (1,734 k-points) on 16 vCPUs (AMD EPYC)."]}}